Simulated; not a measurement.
{"formula": "Bi2AuO5", "space_group": "P4/ncc", "property": "Bader charges", "method": {"name": "r²SCAN, with Bader's analysis of the density", "program": "our DFT code", "known_error": "In our tests on over 100 crystals, our DFT code's and VASP's mean charges of an element differed by 0.01 e in the median, and by about 0.3 e at most, in perchlorates, where our DFT code's match a calculation with all the electrons."}, "notes": ["Sites are numbered by element in the order of the structure's list, and are given only where an element's atoms differ by 0.05 e or more.", "A Bader charge is not an oxidation state: in a salt it's usually smaller, and in an alloy it also counts how the atoms share the space.", "Our own script averages the atoms' charges, and gives any maximum of the density on a bond between two like atoms of a non-metal or metalloid to those atoms.", "Electrons between the atoms, as in an electride, count as an atom's unless the density has a maximum there.", "The values leave out spin–orbit coupling."], "values": {"mean_charges_e": {"Bi": 2.08, "Au": 1.17, "O": -1.06}, "charges_of_unlike_sites_e": {"O1": -1.19, "O2": -1.03}, "mean_basin_volumes_Å3": {"Bi": 16.2, "Au": 14.8, "O": 12.2}}, "structure": {"origin_choice": 2, "cell": {"a": 8.665, "c": 5.772}, "sites": [["Bi", "8f", 0.1026, 0.8974, 0.25], ["Au", "4c", 0.25, 0.25, 0.102], ["O", "4b", 0.75, 0.25, 0], ["O", "16g", 0.0358, 0.171, 0.1151]], "relaxed_in": "r²SCAN", "starting_structure": "a calculated one from the Materials Project"}, "ground_state": {"method": "r²SCAN", "program": "our DFT code", "energy_above_hull_meV_per_atom": 27, "magnetic_order": "none"}, "notes_on_the_results": {"notes": ["The remaining notes are on the crystal's structure and ground state.", "The ground state's Fermi level lies about 0.6 eV below a gap of about 1.1 eV, with 4 holes between them for every 32 atoms."]}, "run_times": {"this_property": ["Our DFT code, r²SCAN single point with Bader charges (32 atoms, 192 k-points): 21 s on 16 vCPUs (Intel Xeon)."]}}